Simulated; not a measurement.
{"formula": "BaLa4Cu5O12", "space_group": "P4/m", "property": "relaxed structure and formation energy", "method": {"name": "r²SCAN+U (U = 3 eV on Cu)", "program": "dft", "known_error": "On oxides, oxysalts and halides of mono- and divalent Cu in our tests, each left out of the fit of its elements' energies, it missed measured formation enthalpies by 0.02 eV per atom on average. Its competing phases and elements may have used one too. Put on one zero, their energies agreed within 0.13 meV per atom in nine of ten, but about one magnetic run in fifty ended in another state."}, "notes": ["A learned potential took the relaxation's first steps, and DFT finished it. No distortion of lower symmetry was looked for, except any that an order of spins or orbitals brings, so the crystal may be unstable against one.", "The hull is built from a list of measured and predicted phases of these elements, in the same method. Most of those were relaxed by a learned potential and then loosely by DFT, which in a few left the potential's cell as it was.", "The energies of the metals with a U, and of O₂, F₂ and Cl₂, each have a shift that is fitted to measured formation enthalpies.", "A label such as Cu1 counts that element's sites, in the structure's order.", "The formation energy is relative to bcc Ba, double hcp La, Cu's fitted energy and O₂'s fitted energy.", "Our list of phases has no other structure of this formula, so none was compared.", "The relaxed crystal is itself among the listed phases, one from the Materials Project.", "Its gap is called direct or indirect in the zone of the magnetic cell, which is twice as large as the crystal's primitive cell and folds its bands.", "In our tests on ten oxides and oxychlorides of divalent Cu, the gap in r²SCAN with a U missed measured ones by 0.4 eV on average, and was from 1.0 too narrow to 0.4 too wide.", "r²SCAN+U can choose the wrong magnetic order, or give one to a crystal that really has none."], "caution": "Some of these results are doubtful; see the notes after them.", "structure": {"cell": {"a": 8.684, "c": 3.853}, "sites": [["Ba", "1a", 0, 0, 0], ["La", "4j", 0.2014, 0.3737, 0], ["Cu", "1d", 0.5, 0.5, 0.5], ["Cu", "4k", 0.0955, 0.6712, 0.5], ["O", "4j", 0.0891, 0.6513, 0], ["O", "4k", 0.1055, 0.2332, 0.5], ["O", "4k", 0.2873, 0.5526, 0.5]], "relaxed_in": "r²SCAN+U (U = 3 eV on Cu)", "before_relaxation": {"source": "a calculated one from the Materials Project", "space_group": "P4/m", "cell": {"a": 8.723, "c": 3.884}, "sites": [["Ba", "1a", 0, 0, 0], ["La", "4j", 0.2014, 0.3739, 0], ["Cu", "1d", 0.5, 0.5, 0.5], ["Cu", "4k", 0.094, 0.6656, 0.5], ["O", "4j", 0.0898, 0.6518, 0], ["O", "4k", 0.105, 0.234, 0.5], ["O", "4k", 0.2871, 0.5549, 0.5]]}}, "values": {"formation_energy_eV_per_atom": -2.358, "energy_above_hull_meV_per_atom": 12, "band_gap_eV": 1.35, "gap_is_direct": false, "least_direct_gap_eV": 1.71, "density_g_per_cm3": 6.87, "volume_Å3_per_atom": 13.21, "magnetic_order": "antiferromagnetic", "kind_of_order_is_decided_in_this_method": true, "net_moment_μB_per_formula_unit": 0.0, "dimensions_of_bonding": 3, "is_polar": false, "nearest_neighbours_Å": {"Cu–O": 1.9, "La–O": 2.43, "Ba–O": 2.94}, "neighbours": {"Ba": "12 O (8 at 2.94 and 4 at 3.13 Å) [BaO₁₂ cuboctahedron]", "La": "9 O at 2.43 to 2.97 Å", "Cu1": "4 O at 1.90 Å [CuO₄ square]", "Cu2": "5 O (3 at 1.93, 1 at 1.96 and 1 at 2.28 Å) [CuO₅ square pyramid]", "O1": "2 Cu at 1.93 Å (169° apart), 3 La (1 at 2.53, 1 at 2.60 and 1 at 2.78 Å) and 1 Ba at 3.13 Å", "O2": "2 Cu at 1.93 and 2.28 Å, 2 La at 2.43 Å and 2 Ba at 2.94 Å", "O3": "2 Cu at 1.90 and 1.96 Å (162° apart) and 4 La (2 at 2.58 and 2 at 2.97 Å)"}, "shortest_distances_of_other_pairs_Å": {"La–Cu": 3.24, "Cu–Cu": 3.4, "Ba–Cu": 3.54, "Ba–La": 3.69, "Ba–Ba": 3.85, "La–La": 3.85}, "lowest_mixture_of_other_formulas": [{"formula": "La2CuO4", "space_group": "I4/mmm", "share_of_atoms": 0.636, "formation_energy_eV_per_atom": -2.946, "structure_is_from": "the Materials Project"}, {"formula": "CuO", "space_group": "C2/c", "share_of_atoms": 0.182, "formation_energy_eV_per_atom": -0.813, "structure_is_from": "the Materials Project"}, {"formula": "BaCuO2", "space_group": "Cmcm", "share_of_atoms": 0.182, "formation_energy_eV_per_atom": -1.914, "structure_is_from": "the Materials Project"}], "energy_above_that_mixture_meV_per_atom": 12}, "notes_on_the_results": {"notes": ["Through its 12 O, Ba shares faces with 2 Ba, 4 La and 8 Cu, and corners with 12 La. Through its 9 O, La shares faces with 1 Ba, 4 La and 2 Cu, edges with 1 La and 6 Cu, and corners with 3 Ba and 6 La. Through its 4 O, Cu1 shares edges with 8 La, and corners with 4 Cu (Cu–O–Cu 162°). Through its 5 O, Cu2 shares faces with 2 Ba and 2 La, edges with 4 La, and corners with 5 Cu (Cu–O–Cu 162 to 174°).", "Occupations of the d shells' natural orbitals, out of 1 for each spin, with U = 3 eV on Cu: Cu1, majority 1.00 × 3, 0.97, 0.96 and minority 1.00 × 3, 0.95, 0.49; Cu2, majority 1.00 × 2, 0.99, 0.98, 0.97 and minority 1.00 × 2, 0.99, 0.97, 0.44.", "The electrons with a U may settle in several states, and this is the lowest that a search found in this cell."]}, "run_times": {"relaxation_and_ground_state": ["The learned potential PET-MAD, first guess at the structure, which DFT may not use (22 atoms): 19 s on 4 vCPUs (AMD EPYC).", "r²SCAN+U single point, 4 runs (22 atoms): from 15 s (72 k-points, light settings) to 30 s (32 k-points, spin-polarised) on 4 vCPUs (AMD EPYC), summing to 1.7 min.", "r²SCAN+U single point, 19 runs (spin-polarised): from 11 s to 45 s (both of those: 22 atoms, 72 k-points, light settings) on 16 vCPUs (AMD EPYC), summing to 7.7 min.", "r²SCAN+U search for the lowest filling of the orbitals, 2 runs (spin-polarised, light settings): 27 s (44 atoms, 4 k-points) and 4.2 min (22 atoms, 8 k-points) on 4 vCPUs (AMD EPYC).", "r²SCAN+U relaxation, 3 runs (spin-polarised): from 30 s (44 atoms, 3×3×3 k-mesh, 7 steps) to 61 s (22 atoms, 126 k-points, 8 steps) on 16 vCPUs (AMD EPYC), summing to 2.1 min.", "r²SCAN+U single point with band energies, 3 runs (44 atoms, 90 k-points, spin-polarised): from 70 s (bands at 31 k-points) to 99 s (bands at 45 k-points) on 16 vCPUs (AMD EPYC), summing to 4.0 min.", "Together these used 4.1 vCPU-hours."]}}